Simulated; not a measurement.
{"material": "amorphous SiO₂/largely crystalline HfO₂ with an oxide layer of 75% Yb and 25% Ta", "family": "dipole layers between amorphous silica and largely crystalline hafnia", "design": {"dopant": "Yb", "codopant": "Ta", "share": 25}, "added_cations_1e14_per_cm2": {"Ta": 1.81, "Yb": 5.44}, "method": "Learned potentials made this structure. NEP89 quenched the two films, and PET-MAD relaxed them, and then, with every mass set to 25 u, melted the middle of the stack at 5000 K, held it at 3200 K for 4.5 ps, cooled it to 1400 K in 9 ps and then to 100 K, and relaxed it. r²SCAN in VASP at 420 eV (PAW, Γ point, dipole correction) then relaxed it for up to 12 steps, towards 0.12 eV/Å. Atoms tagged 0 stayed where the potentials put them, and those tagged 2 moved as one body. A threshold shift is the vacuum step of a blank, which is the same stack with a layer of HfO₂, less this stack's. The learned potential is poor for open 4f shells, so it melted Lu in place of Yb, and only the DFT relaxation tells the two apart. There Yb is trivalent, with its 4f electrons held in the core, so their levels are left out of the gap. Our DFT code has no PAW file of Eu, Gd or Yb with 4f in the core, so VASP calculated these cells. The undoped ones are our DFT code's.", "check_against_measurements": "This method missed its check: for six elements, differences between mean shifts were 0.32 V off, where 0.25 was allowed and predicting no change gives 0.44. That supports a large change's direction, and not its size. The other quantities are unchecked. No measured shift was compared for Yb.", "limits": "There is no silicon channel, gate metal or fixed charge, and the layer was put at the interface by hand. The potentials have no explicit long-range electrostatics. PET-MAD's energies favour large dipoles more than r²SCAN's do, so it probably exaggerates differences between layers. The slab's free faces can set its gap. The melt's height is fixed by an assumed volume for each oxide, which the added thickness mostly repeats.", "note": "This is one small glass. Its step scatters from glass to glass by 0.6 to 1.2 V, depending on the layer, so only the mean of many is a prediction. A state's shares are of its weight inside VASP's PAW spheres, and another division would give other shares.", "zero_of_the_shifts": "The blank only adds HfO₂ to HfO₂, which should shift nothing, yet its vacuum step lies 0.26 ± 0.05 V from that of the stack with no layer, for an unknown cause. So the zero of these shifts is unsure by about that much, and those from the blank were mostly more negative than the measured ones.", "threshold_shift_of_all_cells_V": {"mean": 0.003, "standard_error": 0.075, "cells": 128, "mean_from_the_stack_with_no_layer": 0.268}, "r2SCAN": {"vacuum_step_hafnia_less_silica_eV": -1.058, "slab_gap_eV": 3.911, "highest_filled_state_shares": {"O": 0.9, "Si": 0.0, "Hf": 0.01, "Ta": 0.0, "Yb": 0.08}, "lowest_empty_state_shares": {"O": 0.12, "Si": 0.0, "Hf": 0.22, "Ta": 0.64, "Yb": 0.02}, "threshold_shift_V": -0.587, "largest_force_left_eV_per_angstrom": 0.284, "dopants": {"Ta": {"effective_coordination_number": 4.22, "oxygen_bond_angstrom": 1.902, "share_of_its_oxygens_on_Si": 0.11, "share_of_its_oxygens_on_Hf": 0.89}, "Yb": {"effective_coordination_number": 4.57, "oxygen_bond_angstrom": 2.165, "share_of_its_oxygens_on_Si": 0.41, "share_of_its_oxygens_on_Hf": 0.55}}, "Si_O_Si_bridges": 41, "oxygens_on_one_Si": 14, "O_O_bonds": 0}, "structure_from_the_learned_potentials": {"cell_angstrom": [10.5, 10.5, 29.0], "elements": "O Si Si O O Si Si O O Si O O Si O O O O O Si O O O O O O O O O Si O O Si O O O Si Si O O O Si O O O Si O O Si O O Si Si Si O Si O O O O Si O O Si Si Si O Si Si O O O O O O Hf O Hf Hf O O O O Hf Hf O Hf O O O O O O Hf Hf O O Hf Hf O O Hf O O Hf Hf O O O O Hf Hf O O Hf O O Hf O O O O O Hf O O Hf O Hf O Hf O O O O Hf O O O Hf O O O O Hf O O O Ta Yb O Ta O O O Yb Yb O O Yb O O O Yb O O Yb", "tags": "0111010000010110100011110101010100000000111101111010001110010101110110011122112221212211122212112211221222211112112111221212121112222212112211211111111111111111111111", "positions_angstrom": [[0.079, 10.281, 7.571], [7.867, 1.989, 11.35], [7.645, 6.248, 10.801], [1.154, 3.2, 9.589], [1.404, 2.57, 7.367], [6.876, 3.622, 9.048], [5.028, 10.358, 6.936], [2.867, 2.865, 5.257], [10.083, 4.404, 7.591], [9.795, 4.608, 5.98], [2.537, 8.238, 8.34], [7.892, 2.616, 9.832], [1.362, 2.436, 5.746], [9.069, 8.972, 12.237], [3.262, 4.389, 17.692], [9.0, 10.304, 5.412], [0.611, 8.798, 10.147], [5.268, 10.115, 8.515], [1.043, 3.939, 8.167], [8.203, 4.44, 5.628], [8.622, 9.37, 9.432], [7.019, 7.952, 10.863], [2.611, 0.697, 9.243], [7.648, 0.345, 11.294], [4.459, 1.349, 6.632], [10.022, 7.807, 15.203], [0.972, 0.906, 5.356], [3.911, 9.17, 10.584], [0.024, 10.211, 5.934], [1.96, 4.535, 11.565], [4.045, 9.175, 6.402], [5.105, 2.528, 11.162], [6.815, 3.069, 7.411], [0.403, 8.743, 5.412], [2.076, 5.134, 7.772], [9.358, 0.05, 8.624], [3.682, 5.298, 7.994], [0.218, 3.483, 5.219], [10.279, 6.094, 5.53], [7.656, 1.917, 5.293], [1.835, 2.706, 15.185], [1.861, 6.433, 15.125], [9.17, 6.427, 11.128], [1.716, 1.712, 11.434], [0.621, 7.326, 6.153], [3.786, 5.458, 9.622], [3.895, 3.02, 12.133], [4.064, 10.48, 9.698], [4.784, 1.047, 10.676], [2.228, 7.192, 5.942], [0.203, 6.343, 15.24], [4.264, 2.882, 6.103], [7.805, 0.562, 6.157], [8.265, 0.832, 7.702], [1.308, 1.545, 9.858], [5.433, 3.372, 9.796], [7.259, 5.221, 9.517], [6.435, 10.212, 6.153], [4.238, 3.925, 7.361], [2.661, 5.767, 10.78], [4.31, 6.599, 7.241], [1.373, 6.473, 10.044], [3.308, 7.849, 6.951], [2.258, 3.065, 12.144], [1.135, 7.795, 9.033], [10.285, 0.968, 9.666], [7.058, 3.302, 5.84], [8.104, 9.292, 10.97], [4.724, 8.864, 13.71], [5.545, 3.432, 5.224], [0.199, 7.421, 7.737], [6.468, 2.528, 12.055], [0.892, 8.197, 18.762], [0.408, 3.222, 15.85], [4.188, 3.738, 22.255], [0.306, 3.74, 23.73], [9.836, 7.098, 18.307], [4.917, 7.526, 18.315], [5.603, 5.493, 21.772], [3.074, 5.488, 21.967], [2.748, 0.236, 23.778], [3.05, 3.717, 15.338], [6.852, 1.987, 23.356], [2.238, 8.869, 19.908], [8.325, 5.488, 21.968], [6.852, 8.986, 23.356], [0.977, 2.615, 18.512], [0.893, 5.343, 19.072], [6.186, 8.991, 17.581], [7.997, 7.236, 23.779], [5.557, 3.741, 23.728], [5.601, 1.99, 21.77], [10.088, 3.894, 17.958], [1.603, 8.985, 23.357], [10.368, 5.725, 16.744], [6.638, 0.468, 19.145], [1.602, 5.486, 23.358], [4.189, 7.238, 22.257], [7.424, 10.084, 15.222], [10.114, 5.351, 14.07], [1.602, 1.987, 23.356], [0.307, 0.24, 23.729], [3.852, 9.299, 18.804], [9.44, 3.738, 22.256], [9.439, 7.239, 22.256], [0.306, 7.242, 23.732], [0.352, 1.991, 21.772], [9.364, 1.393, 14.62], [8.993, 0.224, 20.158], [5.923, 8.724, 15.409], [7.202, 5.598, 19.854], [3.075, 8.987, 21.968], [8.508, 5.381, 18.382], [8.077, 2.012, 19.641], [7.998, 0.236, 23.778], [3.491, 7.104, 20.149], [9.737, 3.288, 13.963], [3.0, 6.739, 17.76], [2.747, 7.234, 23.78], [3.074, 1.989, 21.966], [8.764, 8.676, 17.896], [8.324, 8.988, 21.968], [3.445, 5.6, 15.96], [2.748, 3.737, 23.781], [6.472, 7.544, 19.722], [9.438, 0.238, 22.254], [6.711, 3.544, 19.788], [7.72, 9.18, 19.435], [5.793, 1.97, 16.958], [4.188, 0.238, 22.255], [5.556, 0.242, 23.728], [0.353, 5.492, 21.773], [8.324, 1.989, 21.966], [5.556, 7.241, 23.731], [5.009, 0.255, 17.798], [0.353, 8.991, 21.772], [3.828, 1.577, 18.825], [8.972, 7.249, 20.15], [6.853, 5.486, 23.357], [5.603, 8.991, 21.773], [3.442, 3.835, 20.14], [9.388, 3.506, 20.054], [7.998, 3.736, 23.78], [2.2, 2.083, 19.87], [9.077, 2.631, 12.186], [2.021, 0.228, 20.351], [5.438, 5.532, 18.712], [2.714, 5.478, 19.192], [2.81, 9.822, 14.459], [2.181, 1.145, 15.199], [6.769, 5.368, 13.98], [7.794, 3.828, 14.651], [6.669, 5.722, 12.072], [1.378, 3.003, 13.541], [0.327, 7.726, 11.902], [7.64, 1.681, 15.873], [3.24, 6.727, 11.904], [1.074, 9.168, 13.442], [5.038, 3.368, 18.443], [5.086, 5.153, 14.546], [4.378, 9.969, 16.028], [7.094, 7.061, 14.572], [9.53, 9.662, 14.28], [4.949, 7.086, 16.29], [8.635, 2.406, 17.691], [4.896, 7.956, 11.843]]}, "structure_after_r2SCAN": {"cell_angstrom": [10.5, 10.5, 29.0], "elements": "O Si Si O O Si Si O O Si O O Si O O O O O Si O O O O O O O O O Si O O Si O O O Si Si O O O Si O O O Si O O Si O O Si Si Si O Si O O O O Si O O Si Si Si O Si Si O O O O O O Hf O Hf Hf O O O O Hf Hf O Hf O O O O O O Hf Hf O O Hf Hf O O Hf O O Hf Hf O O O O Hf Hf O O Hf O O Hf O O O O O Hf O O Hf O Hf O Hf O O O O Hf O O O Hf O O O O Hf O O O Ta Yb O Ta O O O Yb Yb O O Yb O O O Yb O O Yb", "tags": "0111010000010110100011110101010100000000111101111010001110010101110110011122112221212211122212112211221222211112112111221212121112222212112211211111111111111111111111", "positions_angstrom": [[0.079, 10.281, 7.571], [7.87, 1.838, 11.268], [7.724, 6.144, 10.721], [1.161, 3.161, 9.571], [1.404, 2.57, 7.367], [6.9, 3.578, 9.024], [5.028, 10.358, 6.936], [2.867, 2.865, 5.257], [10.083, 4.404, 7.591], [9.795, 4.608, 5.98], [2.537, 8.238, 8.34], [7.884, 2.526, 9.783], [1.362, 2.436, 5.746], [9.081, 8.842, 12.166], [3.15, 4.015, 17.387], [9.0, 10.304, 5.412], [0.643, 8.738, 10.176], [5.268, 10.115, 8.515], [1.043, 3.939, 8.167], [8.203, 4.44, 5.628], [8.664, 9.31, 9.369], [7.088, 7.815, 10.722], [2.621, 0.636, 9.16], [7.615, 0.209, 11.21], [4.459, 1.349, 6.632], [10.102, 7.472, 14.796], [0.972, 0.906, 5.356], [3.958, 9.127, 10.574], [0.024, 10.211, 5.934], [1.978, 4.457, 11.528], [4.045, 9.175, 6.402], [5.128, 2.49, 11.129], [6.815, 3.069, 7.411], [0.403, 8.743, 5.412], [2.076, 5.134, 7.772], [9.358, 0.05, 8.624], [3.682, 5.298, 7.994], [0.218, 3.483, 5.219], [10.279, 6.094, 5.53], [7.656, 1.917, 5.293], [1.914, 2.44, 15.028], [1.836, 5.956, 14.808], [9.244, 6.315, 11.057], [1.819, 1.625, 11.344], [0.621, 7.326, 6.153], [3.806, 5.482, 9.629], [3.936, 2.993, 12.103], [4.062, 10.44, 9.681], [4.758, 1.024, 10.652], [2.228, 7.192, 5.942], [0.186, 5.982, 14.954], [4.264, 2.882, 6.103], [7.805, 0.562, 6.157], [8.265, 0.832, 7.702], [1.333, 1.496, 9.794], [5.459, 3.365, 9.789], [7.321, 5.159, 9.416], [6.435, 10.212, 6.153], [4.238, 3.925, 7.361], [2.602, 5.714, 10.741], [4.31, 6.599, 7.241], [1.339, 6.377, 9.949], [3.308, 7.849, 6.951], [2.303, 2.984, 12.08], [1.136, 7.77, 9.03], [10.292, 0.942, 9.664], [7.058, 3.302, 5.84], [8.134, 9.174, 10.899], [4.924, 8.568, 13.429], [5.545, 3.432, 5.224], [0.199, 7.421, 7.737], [6.504, 2.425, 12.01], [0.862, 7.793, 18.396], [0.496, 2.947, 15.71], [4.095, 3.323, 21.878], [0.213, 3.326, 23.353], [9.78, 6.725, 17.992], [4.877, 7.131, 17.994], [5.511, 5.078, 21.396], [2.981, 5.073, 21.59], [2.655, -0.178, 23.401], [3.198, 3.378, 15.076], [6.759, 1.572, 22.979], [2.201, 8.468, 19.541], [8.232, 5.074, 21.591], [6.76, 8.572, 22.979], [0.852, 2.213, 18.278], [0.796, 4.97, 18.757], [6.158, 8.612, 17.305], [7.904, 6.822, 23.402], [5.464, 3.326, 23.351], [5.508, 1.576, 21.393], [10.023, 3.526, 17.682], [1.51, 8.571, 22.98], [10.309, 5.404, 16.446], [6.57, 0.074, 18.847], [1.51, 5.072, 22.981], [4.096, 6.824, 21.88], [7.469, 9.763, 14.98], [10.01, 5.002, 13.827], [1.51, 1.572, 22.979], [0.214, -0.174, 23.352], [3.808, 8.9, 18.454], [9.347, 3.323, 21.879], [9.346, 6.825, 21.879], [0.213, 6.828, 23.355], [0.259, 1.577, 21.395], [9.415, 1.105, 14.52], [8.91, -0.179, 19.806], [6.002, 8.386, 15.169], [7.135, 5.164, 19.487], [2.982, 8.572, 21.591], [8.446, 4.996, 18.036], [7.985, 1.611, 19.314], [7.905, -0.178, 23.401], [3.459, 6.715, 19.802], [9.774, 2.969, 13.854], [2.967, 6.349, 17.451], [2.654, 6.82, 23.403], [2.981, 1.575, 21.59], [8.728, 8.304, 17.56], [8.231, 8.574, 21.591], [3.448, 5.27, 15.683], [2.656, 3.322, 23.404], [6.429, 7.118, 19.384], [9.345, -0.176, 21.878], [6.61, 3.135, 19.428], [7.656, 8.769, 19.096], [5.748, 1.581, 16.681], [4.095, -0.176, 21.878], [5.463, -0.172, 23.351], [0.261, 5.078, 21.396], [8.232, 1.574, 21.589], [5.463, 6.826, 23.354], [4.963, -0.124, 17.507], [0.26, 8.576, 21.395], [3.736, 1.182, 18.45], [8.92, 6.87, 19.802], [6.76, 5.072, 22.98], [5.51, 8.576, 21.396], [3.379, 3.414, 19.796], [9.262, 3.145, 19.737], [7.906, 3.322, 23.403], [2.139, 1.661, 19.54], [9.128, 2.387, 12.076], [1.997, -0.19, 20.006], [5.416, 5.135, 18.286], [2.622, 5.083, 18.898], [2.997, 9.694, 14.059], [2.234, 0.879, 14.998], [6.892, 5.055, 13.847], [7.837, 3.46, 14.557], [6.733, 5.592, 11.957], [1.394, 2.821, 13.431], [0.384, 7.586, 11.902], [7.582, 1.361, 15.619], [3.078, 6.746, 11.854], [1.153, 9.061, 13.321], [4.94, 2.985, 18.089], [5.191, 4.833, 14.345], [4.428, 9.655, 15.701], [7.204, 6.695, 14.57], [9.613, 9.449, 14.196], [4.862, 6.813, 15.962], [8.582, 2.042, 17.404], [4.927, 7.685, 11.597]]}, "run_times": ["melt and quench of 2 cells with the learned potential PET-MAD, 64 runs (166 atoms): 2,061 to 5,567 s each on 4 vCPUs (AMD EPYC, Intel Xeon).", "r²SCAN relaxation in VASP, 128 runs (166 atoms): 935 to 7,889 s each on 16 vCPUs (AMD EPYC, Intel Xeon).", "HSE06 single point in VASP, 4 runs (166 atoms): 1,552 to 1,945 s each on 16 vCPUs (AMD EPYC)."]}